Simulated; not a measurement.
{"subject": "Diffusion of one Al adatom on Al(111) with Sb in a quarter of its top layer", "series": ["Adatoms on Al(111) with Sb in a quarter of its top layer, in which the adatom changes", "Al adatoms on Al(111), with a solute in a quarter of its top layer, in which the solute changes"], "substrate": "The cell has Al₆₀Sb₄ and one adatom, in 11.28 × 11.28 Å at 60°, and is 22.4 Å high. It was cut from the fcc crystal (a = 3.990 Å in r²SCAN+rVV10), with close-packed rows along x, and its lowest 32 atoms are held. The added element's arrangement is a chosen model, p(2×2), and wasn't compared with others, such as mixed, clustered or misfitted ones. The clean slab was relaxed in each semilocal method, also from one random shake, which found nothing lower by over 0.02 eV. The lowest site's slab was also relaxed without its adatom. That found nothing lower in PBEsol. It ended under that clean slab, by 0.14 eV in r²SCAN+rVV10 (with atoms moved by up to 1.4 Å). So there adsorption energies count from that reconstructed layer, which this cell's size may select, and whose arrangement the site may or may not share. The clean surface's other values, the changes from it and the names of places are of the first structure. No other reconstruction was tried, whatever the real face does.", "method": {"r²SCAN+rVV10": "Plane-wave PAW in the DFT code, with a cutoff of 450 eV (the middle of a smooth one), 3 × 3 k-points centred on Γ, Gaussian smearing of 0.15 eV extrapolated to zero, and a dipole correction. Sites and saddles were run without spin, unless a test of each found a lower magnetic state. Each site and saddle is converged to 0.03 eV/Å on DFT's own forces, and each saddle's DFT curvature along its path is negative or nearly zero, unless a doubt says otherwise. Forces had an SCF tolerance of 1e-6 eV an atom, which is looser than the default. Each energy had the default, and the program's search for lower electronic states.", "PBEsol": "Converged in the same way at its own lattice constant (+0.6%), with a cutoff of 420 eV. r²SCAN+rVV10's points didn't give its barriers, so it had a search of its own, from those paths.", "RPBE": "Converged in the same way at its own lattice constant (+1.9%), with a cutoff of 420 eV. r²SCAN+rVV10's points didn't give its barriers, so it had a search of its own, from those paths.", "search": "The learned potential PET-MAD-S v1.6.0, corrected to this case's 335 r²SCAN+rVV10 points, proposed the structures. From 8 unlike places it found 9 sites and traced 42 paths between sites, and 3 exchanges with one surface atom, of which DFT followed the lowest if it came within about 0.6 eV of the hops. Every energy here is DFT's, but which sites a saddle joins, and the stability of each point in other directions, rest on that corrected potential.", "left_out": "The energies have no zero-point or thermal part, and no spin–orbit coupling. The cell is neutral, and the surface has no defects but those named."}, "known_errors": ["No measurement on a strained, capped, alloyed or partly covered metal was compared. Against 87 measured barriers on flat faces, mostly of metals, r²SCAN+rVV10's median error is 26% (0.08 eV), more often too high than too low, which misses our mark of 20%. Between cases that share an adatom or a substrate and differ by over 0.1 eV, it has the right order in 169 of 186 pairs, with a mean error of 47% of the mean difference. The measurements have errors too, and those of different laboratories sometimes differ severalfold. On the 67 that all three have, the median errors are 25% in r²SCAN+rVV10, 26% in PBEsol and 19% in RPBE.", "Against 26 measured adsorption energies of metal atoms, nearly all on metals, r²SCAN+rVV10's median error is 26% (0.53 eV; always guessing the measured median gives 15%), and it binds too strongly in 21. That misses our mark of 10%.", "A harder search from other starts, begun on another potential, was made for 24 random cases of this sort. It changed none of 31 barriers by over 0.03 eV, and 2 more had a value in only one of the searches. Rearranged structures are only met by chance, and it met one over 0.1 eV below the usual search's lowest in 1 of those cases. In one its lowest site was 1.6 eV (20%) higher.", "In 15 random cases on flat metals, two more layers with a finer k-mesh and more vacuum changed barriers by a mean of 0.01 eV (2% of their mean size) and at most 0.03 eV, and adsorption energies by a mean of 0.04 eV (1% or less of their mean size) and at most 0.14 eV. In 1 case the larger cell gave no barrier. In one more the two cells' lowest sites were unlike structures, 2.8 eV apart.", "In 11 random cases on flat metals, a wider cell changed barriers by a mean of 0.01 eV (3% of their mean size) and at most 0.07 eV, and adsorption energies by a mean of 0.04 eV (1% of their mean size) and at most 0.11 eV. In one more the two cells' lowest sites were unlike structures, 1.1 eV apart."], "meanings": "An adsorption energy is from the clean slab and the free atom, and is negative where the atom binds. A barrier for hopping is the highest saddle on the lowest route that was found from the adatom's lowest site to a copy of it, less that site's energy. A structure counts as rearranged, and not as a site, if an atom of the slab has left its place, or if the adatom lies over 2 Å below where it would touch the slab from above (by covalent radii). In an exchange the adatom takes a surface atom's place, and that atom becomes the adatom. Its barrier also counts from the lowest site.", "doubts": ["Some of these results are doubtful; see the notes after them."], "energies_eV": {"barrier for hopping, in the easiest direction": {"r²SCAN+rVV10": 0.246, "PBEsol": 0.233}, "barrier for exchange with a surface atom": {"PBEsol": 0.22, "RPBE": 0.002}, "adsorption energy": {"r²SCAN+rVV10": -2.826, "PBEsol": -2.934}, "adsorption energy in the rearranged structure": {"r²SCAN+rVV10": -4.776}}, "not_found": ["The barrier for hopping in the easiest direction isn't given in RPBE, as RPBE's lowest route is at its top mostly a shift of the whole reconstructed layer, and not a move of the adatom. That route's top lies 0.22 eV above the site.", "The adsorption energy isn't given in RPBE. Near r²SCAN+rVV10's site it converged to -3.15 eV, in a structure that its search didn't count as a site, and the lowest one that it did count has -2.62 eV."], "agreement_between_methods": ["The barrier for hopping spans 0.013 eV among these 2 methods, or 5% of their mean size.", "The adsorption energy spans 0.108 eV among these 2 methods, or 4% of their mean size.", "Of the easiest hop and exchange, exchange is lower in r²SCAN+rVV10, while the two lie within 0.02 eV in PBEsol.", "They agree on the sign of each energy that more than one of them gives."], "routes_in_r²SCAN+rVV10": {"barrier for hopping, in the easiest direction": "Routes of this height span the whole plane. On the corrected potential one of them has 3 moves, of 0.2, 3.1 and 3.1 Å, and advances by (-2.8, -4.9) Å. A move of under 0.3 Å is the surface's own rearrangement, such as a dimer's flip. At its highest saddle it is mostly the surface's atoms that move.", "barrier for exchange with a surface atom": "On the corrected potential the Sb atom that is pushed out ends 4.8 Å from where the adatom was."}, "sites_and_saddles_in_r²SCAN+rVV10": {"lowest site": {"nearest_neighbours_A": "1 Al at 2.72, 2 Al at 2.77, 1 Sb at 2.78, 1 Sb at 2.84", "height_over_the_clean_slab's_outermost_atom_A": 1.11, "most_displaced_atom_of_the_slab": "Sb, by 1.30 Å, with its neighbours 1 Al at 2.71, 1 Al at 2.78, 1 Al at 2.84, 1 Al at 2.98, 1 Al at 3.16 Å", "adatom's_Hirshfeld_moment_muB": 0.0, "change_in_the_work_function_eV": -0.07, "atoms_around_the_adatom_A": "Al 0.00 0.00 0.00; Al 1.03 -1.54 -1.99; Al -1.53 -0.84 -2.15; Al 0.00 1.62 -2.25; Sb 2.07 1.80 -0.45; Sb -2.30 1.56 -0.58; Al 3.42 -0.14 -1.95; Sb 0.70 -3.93 -0.62"}, "saddle of the hop": {"energy_over_the_lowest_site_eV": 0.246, "nearest_neighbours_A": "1 Al at 2.69, 1 Sb at 2.73, 1 Al at 2.80, 1 Sb at 2.88, 1 Sb at 3.09", "height_over_the_clean_slab's_outermost_atom_A": 1.34, "most_displaced_atom_of_the_slab": "Sb, by 1.69 Å, with its neighbours 1 Al at 2.73, 1 Al at 2.76, 1 Al at 2.77, 1 Al at 2.84 Å", "adatom's_Hirshfeld_moment_muB": 0.0, "change_in_the_work_function_eV": -0.07, "adatom's_rough_share_of_the_motion_along_the_path": 0.17, "atoms_around_the_adatom_A": "Al 0.00 0.00 0.00; Al 0.69 1.18 -2.32; Sb -2.00 -1.81 -0.46; Al 0.10 -1.64 -2.26; Sb 2.47 -1.26 -0.76; Sb -1.33 2.63 -0.93; Al -2.21 0.32 -2.21"}, "saddle of the exchange": {"nearest_neighbours_A": "1 Al at 2.65, 1 Al at 2.70, 1 Sb at 2.83, 1 Al at 2.88", "height_over_the_clean_slab's_outermost_atom_A": 1.13, "most_displaced_atom_of_the_slab": "Sb, by 1.18 Å, with its neighbours 1 Al at 2.72, 1 Al at 2.76, 1 Al at 2.87, 2 Al at 3.04 Å", "adatom's_Bader_charge_e": 0.33, "adatom's_Hirshfeld_moment_muB": 0.0, "change_in_the_work_function_eV": -0.05, "adatom's_rough_share_of_the_motion_along_the_path": 0.2, "atoms_around_the_adatom_A": "Al 0.00 0.00 0.00; Al -1.65 -0.11 -2.08; Al 1.34 -0.82 -2.19; Sb 2.40 1.34 -0.65; Al 0.04 1.96 -2.10; Sb 0.63 -3.26 -0.73; Sb -3.53 1.53 -0.72; Al -1.93 -2.79 -2.02"}, "other site 1": {"energy_over_the_lowest_site_eV": 0.06, "nearest_neighbours_A": "3 Sb at 2.72, 3 Al at 2.95", "height_over_the_clean_slab's_outermost_atom_A": 1.51, "most_displaced_atom_of_the_slab": "Sb, by 1.26 Å, with its neighbours 1 Al at 2.72, 2 Al at 2.80, 1 Al at 2.82 Å", "adatom's_Bader_charge_e": 1.14, "adatom's_Hirshfeld_moment_muB": 0.0, "change_in_the_work_function_eV": -0.15, "atoms_around_the_adatom_A": "Al 0.00 0.00 0.00; Sb -0.70 2.51 -0.77; Sb -1.83 -1.86 -0.77; Sb 2.52 -0.65 -0.78; Al 0.46 -1.64 -2.40; Al 1.18 1.23 -2.40; Al -1.66 0.42 -2.40"}, "rearranged structure": {"energy_over_the_lowest_site_eV": -1.95, "nearest_neighbours_A": "1 Al at 2.71, 1 Sb at 2.71, 1 Sb at 2.74, 1 Al at 2.77, 1 Al at 2.78, 1 Al at 2.91", "height_over_the_clean_slab's_outermost_atom_A": -0.92, "most_displaced_atom_of_the_slab": "Sb, by 3.65 Å, with its neighbours 2 Al at 2.73, 1 Al at 2.74, 1 Al at 2.96 Å", "adatom's_Hirshfeld_moment_muB": 0.0, "change_in_the_work_function_eV": 0.04, "atoms_around_the_adatom_A": "Al 0.00 0.00 0.00; Al 1.25 -0.13 -2.40; Sb -0.16 -2.54 0.95; Sb -1.20 1.64 1.83; Al 2.70 0.58 -0.16; Al -1.57 -0.09 -2.30; Al 0.92 2.75 0.09; Al -3.02 0.86 -0.03; Al -0.16 -2.53 -1.99; Al -0.18 2.35 -2.33; Al -1.77 3.66 0.09"}}, "in_the_other_searches": {"PBEsol": {"lowest site": {"place": "an hcp hollow (above an atom of the second layer)", "nearest_neighbours_A": "2 Al at 2.68, 1 Al at 2.71, 1 Sb at 2.93", "size_of_the_adatom's_moment_muB": 0.0}, "saddle of the easiest hop": {"nearest_neighbours_A": "1 Al at 2.62, 1 Al at 2.67, 1 Sb at 2.86", "size_of_the_adatom's_moment_muB": 0.0}}, "RPBE": {"lowest site": {"nearest_neighbours_A": "1 Al at 2.70, 1 Al at 2.76, 1 Al at 2.78, 1 Sb at 2.86", "size_of_the_adatom's_moment_muB": 0.0}, "saddle of the easiest hop": {"nearest_neighbours_A": "1 Sb at 2.69, 1 Al at 2.77, 2 Sb at 2.79", "size_of_the_adatom's_moment_muB": 0.0}}}, "clean_surface": {"work_function_eV": {"r²SCAN+rVV10": 4.43, "PBEsol": 4.37, "RPBE": 4.22}}, "free_atom": {"moment_muB": {"r²SCAN+rVV10": 1.0, "PBEsol": 1.0, "RPBE": 1.0}}, "notes_on_the_results": {"doubts": ["In r²SCAN+rVV10 another search's lowest site relaxed into a rearranged structure, 0.21 eV under its own. So its barriers are those of a metastable adatom.", "The search in r²SCAN+rVV10 and RPBE ended with a site or path that DFT hadn't converged and that might change a barrier.", "In r²SCAN+rVV10 and RPBE the routes are those of an earlier round of the search. The last round's corrected potential lost one of them, or put its site or top at a point that DFT hadn't converged, within 0.1 eV.", "r²SCAN+rVV10 converged on a lower saddle than the one given, which the search's last paths don't include, so it may have missed a lower route.", "r²SCAN+rVV10 converged on a lower minimum than the one given, which the search's last paths don't include, so it may have missed a lower site.", "PBEsol converged on a lower saddle than the one given, which the search's last paths don't include, so it may have missed a lower route.", "PBEsol converged on a lower minimum than the one given, which the search's last paths don't include, so it may have missed a lower site.", "RPBE converged on a lower minimum than the one given, which the search's last paths don't include, so it may have missed a lower site.", "The search met a structure in which the atom has gone beneath the surface, or displaced or reacted with its atoms, and which is 1.95 eV lower in r²SCAN+rVV10, 1.53 eV lower in PBEsol and 1.76 eV lower in RPBE. So any barriers are those of a metastable adatom, and the barrier to that structure, which wasn't calculated, may be lower.", "In r²SCAN+rVV10, PBEsol and RPBE a path between sites that is lower than the hop leads down into a rearranged structure, on the corrected potential. It wasn't counted as a hop, so the atom may well sink or react before it hops, and no rates are given.", "The separate search in RPBE gave a lower barrier for exchange with a surface atom. Its saddle isn't quite r²SCAN+rVV10's, so the difference may be a missed path's, and not the functional's.", "At the lowest site an atom far from the adatom has moved by 0.5 Å, so its energy probably depends on the cell's size.", "At the saddle of the exchange an atom far from the adatom has moved by 0.4 Å, so its energy probably depends on the cell's size."]}, "run_times": ["r²SCAN+rVV10 relaxation of a bulk metal in the DFT code (1 atoms): 7 s on 8 vCPUs (AMD EPYC).", "r²SCAN+rVV10 relaxation of a clean slab (64 atoms): 95 s on 16 vCPUs (AMD EPYC).", "search for sites and paths on the learned potential PET-MAD-S v1.6.0 (65 atoms): 2,480 s on 8 vCPUs (AMD EPYC).", "r²SCAN+rVV10 single points that steer the search in the DFT code, 42 runs (65 atoms): 8 to 20 s each on one H100.", "search for sites and paths on the learned potential PET-MAD-S v1.6.0, corrected to the DFT points so far, 21 runs (65 atoms): 562 to 11,894 s each on 16 vCPUs (AMD EPYC, Intel Xeon).", "search for sites and paths on the learned potential PET-MAD-S v1.6.0, corrected to the DFT points so far, 7 runs (65 atoms): 1,111 to 9,502 s each on 8 vCPUs (AMD EPYC, Intel Xeon).", "r²SCAN+rVV10 points that settle a minimum, and its search for lower states, in the DFT code, 13 runs (65 atoms): 21 to 55 s each on one H100.", "r²SCAN+rVV10 points that settle a saddle, and its search for lower states, in the DFT code, 34 runs (65 atoms): 21 to 84 s each on one H100.", "r²SCAN+rVV10 single point of a clean slab, with the search for lower states, in the DFT code, 2 runs (64 atoms): 17 to 18 s each on one H100.", "r²SCAN+rVV10 states of a free atom in the DFT code (1 atoms): 222 s on 8 vCPUs (AMD EPYC).", "PBEsol relaxation of a bulk metal in the DFT code (1 atoms): 5 s on 8 vCPUs (AMD EPYC).", "PBEsol relaxation of a clean slab, 3 runs (64 atoms): 8 to 15 s each on one H100.", "PBEsol single point of a clean slab, with the search for lower states, in the DFT code, 2 runs (64 atoms): 14 s each on one H100.", "PBEsol states of a free atom in the DFT code (1 atoms): 65 s on 8 vCPUs (AMD EPYC).", "PBEsol points that settle a minimum, and its search for lower states, in the DFT code, 9 runs (65 atoms): 21 to 56 s each on one H100.", "PBEsol points that settle a saddle, and its search for lower states, in the DFT code, 11 runs (65 atoms): 26 to 62 s each on one H100.", "PBEsol single points that steer the search in the DFT code, 15 runs (65 atoms): 9 to 30 s each on one H100.", "RPBE relaxation of a bulk metal in the DFT code (1 atoms): 6 s on 8 vCPUs (AMD EPYC).", "RPBE relaxation of a clean slab, 3 runs (64 atoms): 12 to 17 s each on one H100.", "RPBE single point of a clean slab, with the search for lower states, in the DFT code, 2 runs (64 atoms): 15 to 16 s each on one H100.", "RPBE states of a free atom in the DFT code (1 atoms): 41 s on 8 vCPUs (AMD EPYC).", "RPBE points that settle a minimum, and its search for lower states, in the DFT code, 19 runs (65 atoms): 24 to 54 s each on one H100.", "RPBE points that settle a saddle, and its search for lower states, in the DFT code, 24 runs (65 atoms): 22 to 92 s each on one H100.", "RPBE single points that steer the search in the DFT code, 20 runs (65 atoms): 8 to 20 s each on one H100.", "r²SCAN+rVV10 relaxation of a clean slab (64 atoms): 13 s on one H100."]}